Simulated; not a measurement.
{"formula": "FeSc2S4", "space_group": "Fd-3m", "property": "electric field gradients and quadrupole couplings", "method": {"name": "r²SCAN", "program": "dft", "known_error": "In our tests on 74 crystals, none a known magnet or with a U, 83 quadrupole couplings lay typically 10% from the measured ones, but small ones can be far off, and in four salts with nearly degenerate d orbitals Fe's Mössbauer splittings were mostly 1.6 to 3 times too large."}, "notes": ["The gradients are for atoms at rest. Vzz is the tensor's principal value of largest size. A coupling is the size of eQVzz/h, for the isotope's tabulated quadrupole moment Q (Stone, IAEA, INDC(NDS)-0833, 2021).", "The gradients are those of the magnetic state, whose order, uneven filling of the orbitals or slight distortion can give a site a gradient or an asymmetry that the structure's symmetry forbids. Where it makes a site's atoms differ, the largest is given. An NQR line leaves out the hyperfine field of that order, which would split it.", "The remaining notes are on the crystal's structure and ground state.", "r²SCAN can choose the wrong magnetic order, or give one to a crystal that really has none."], "caution": "The crystal's structure or ground state is in some doubt; see the notes after the results.", "structure": {"origin_choice": 2, "cell": {"a": 10.501}, "sites": [["Fe", "8a", 0.125, 0.125, 0.125], ["Sc", "16d", 0.5, 0.5, 0.5], ["S", "32e", 0.2544, 0.2544, 0.2544]], "relaxed_in": "r²SCAN", "starting_structure": "a measured one from the Crystallography Open Database"}, "values": {"sites": {"Fe": {"Vzz_1e21_V_per_m2": 17.1, "asymmetry": 0.0}, "Sc": {"Vzz_1e21_V_per_m2": 0.57, "asymmetry": 0.68, "Vzz_axis": "along ⟨111⟩", "isotope": "45Sc", "quadrupole_coupling_size_MHz": 3.02, "highest_NQR_line_MHz": 0.616}, "S": {"Vzz_1e21_V_per_m2": 3.55, "asymmetry": 0.18, "isotope": "33S", "quadrupole_coupling_size_MHz": 5.96, "highest_NQR_line_MHz": 3.0}}}, "ground_state": {"method": "r²SCAN", "program": "dft", "energy_above_hull_meV_per_atom": 29, "magnetic_order": "antiferromagnetic"}, "notes_on_the_results": {"notes": ["The remaining notes are on the crystal's structure and ground state.", "In its magnetic order, a distortion strains the crystal by up to 0.5% and shifts atoms by up to 0.02 Å, which is averaged out in the structure that is given.", "Calculated moments can open a gap as narrow as this crystal's in one that is really a metal, as r²SCAN's do in TaSe₂, though a real gap may also be wider."]}, "run_times": {"this_property": ["r²SCAN single point with electric field gradients, 3 runs (28 atoms, 64 k-points, spin-polarised): 29 to 36 s each on 16 vCPUs, summing to 98 s."]}}